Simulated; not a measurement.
{"formula": "MgHgS2", "space_group": "I-42d", "property": "lattice thermal conductivity", "of": {"temperature_K": 600}, "method": {"name": "the phonons' Boltzmann equation with three-phonon, four-phonon and isotope scattering, and wave-like tunnelling between branches, on forces from r²SCAN", "program": "The DFT code, phono3py 4.13 and FourPhonon 1.3, with our own scripts for the force constants", "known_error": "In our tests near 300 K, some in PBEsol, crystals that were too anharmonic for this method or had imaginary modes came out at 0.3 to 4 times the measured value."}, "notes": ["Mg and Hg are ordered here on sites with like surroundings, over which a real sample may mix them at random. The conductivity is the ordered model's. Scattering by disorder is left out, so the disordered alloy's may be several times lower, above all where it mixes unlike masses.", "Wavevectors q are in the reciprocal axes of the conventional cell.", "The values leave out spin–orbit coupling.", "The remaining notes are on the crystal's structure and ground state.", "The gap in r²SCAN is typically 20 to 30% too narrow, by our tests."], "caution": "Some of these results are doubtful; see the notes after them.", "structure": {"cell": {"a": 5.772, "c": 11.639}, "sites": [["Mg", "4a", 0, 0, 0], ["Hg", "4b", 0, 0, 0.5], ["S", "8d", 0.2316, 0.25, 0.125]], "relaxed_in": "r²SCAN", "starting_structure": "a calculated one from the Alexandria database"}, "values": {"conductivity_W_per_m_K": null}, "ground_state": {"method": "r²SCAN", "program": "dft", "energy_above_hull_meV_per_atom": 36, "magnetic_order": "none"}, "notes_on_the_results": {"notes": ["The conductivity isn't settled, since in displacements as large as thermal motion's at 600 K the cubic forces are 36.1% of the harmonic ones, and we trust force constants of the lattice at rest only up to 30%. The fitted force constants give no imaginary phonon.", "Its phonons' widths are on average 9.9% of their frequencies, where we trust this perturbation theory only up to 8%. Without four-phonon scattering, whose calculated rates are unsure once they are so high, the mean width would be 6.2%. The solution itself came to 0.59 W/(m K), as a mean over directions. That and the figures below may be far off, and count as no values. In our tests, crystals that were too anharmonic mostly came out at 0.4 to 0.9 times their measured conductivities, but CuI at 4 times. The force constants were fitted to the forces in 140 randomly displaced supercells, with Born charges found by perturbation theory with r²SCAN.", "By direction, the solution came to 0.58 W/(m K) in the plane of a and b, and 0.62 along c.", "The heat capacity is 1.67 MJ/(m³ K). In displacements as large as classical thermal motion's, the cubic forces are 36% of the harmonic ones. The strongest bonds set that figure, which says little of a loosely held atom. Over all the modes, most of which carry little heat, the phonons' widths are on average 9.9% of their frequencies, and would be 6.2% without four-phonon scattering. Four-phonon collisions make 47% of the scattering of those that carry the heat.", "Half of the heat is carried by phonons below 36 cm⁻¹, and nine tenths below 240, in a spectrum that reaches 389 and whose widest gap runs from 285 to 311. Half is carried by free paths of over 3.5 nm, in modes that hold 0.92% of the heat capacity. Half is carried by phonons that are faster than 1.6 km/s, and half by those that live longer than 2.2 ps. These medians follow whichever modes still carry the heat, so more scattering can raise them.", "By frequency, in steps of 50 cm⁻¹ from zero, the shares of the heat are 58, 8, 20, 3, 2, 1 and 6%, with 3% above 350. By branch, counted from the lowest at each wavevector, the first 6 carry 20, 17, 13, 4, 4 and 3%, and the other 18 together 38%.", "These are the 8 modes with the largest shares of the heat on this mesh of 1,210 wavevectors, each with its number of equivalent wavevectors, its frequency, speed and lifetime, and their joint share: branch 1 at q = (1/11, 0, 0), ×4, 9 cm⁻¹, 1.6 km/s, 62 ps, 5.6%; branch 3 at q = (1/11, 0, 0), ×4, 20 cm⁻¹, 3.5 km/s, 13 ps, 5.4%; branch 2 at q = (1/11, 0, 0), ×4, 11 cm⁻¹, 1.9 km/s, 42 ps, 5.1%; branch 3 at q = (0, 0, 1/5), ×2, 21 cm⁻¹, 3.3 km/s, 18 ps, 3.6%; branch 1 at q = (1/11, 0, 1/5), ×8, 11 cm⁻¹, 1.3 km/s, 34 ps, 3.4%; branch 2 at q = (0, 0, 1/5), ×2, 11 cm⁻¹, 1.9 km/s, 40 ps, 2.7%; branch 1 at q = (0, 0, 1/5), ×2, 11 cm⁻¹, 1.9 km/s, 40 ps, 2.7%; branch 2 at q = (1/11, 0, 1/5), ×8, 19 cm⁻¹, 2.0 km/s, 10 ps, 2.5%. The modes nearest Γ also stand for the longer waves that the mesh misses, so their shares, and those of the lowest frequencies, depend on the mesh. The four-phonon rates are sampled at random, so the lifetime and share of a mode that is scattered mostly that way can be far off.", "It would be 83% higher without four-phonon scattering, 1% higher with one isotope of each element, and the same by relaxation times. Tunnelling between modes gives 37% of it, or 0.22 W/(m K), which is left out of the shares of the heat above. Our own correction for the longest sound waves, which phono3py's mesh samples poorly, gives 9% of the conductivity. In grains of 100 nm, whose walls scatter every phonon, it is 0.52 W/(m K), or 88% as much. That includes 0.22 W/(m K) of tunnelling, which was calculated again with the walls' scattering added to the modes' widths. Of the heat in those grains, tunnelling aside, half is carried below 50 cm⁻¹ and nine tenths below 319, and the lowest three branches carry 40%. With tunnelling, the conductivity within such a grain is 0.51 W/(m K) along a, 0.51 along b and 0.54 along c. Tunnelling isn't calculated again for the mean values without four-phonon scattering and with one isotope of each element, but is held at 0.22 W/(m K).", "By the fitted force constants, the lowest optical mode at Γ is 35 cm⁻¹, moving the atoms mostly perpendicular to c, with 91% of its kinetic energy on Hg; and the lowest mode of the waves that double the cell, at the zone-boundary point q = (0, 0, 1), is 24 cm⁻¹, moving the atoms mostly perpendicular to c, with 94% of its kinetic energy on Hg. Under 40 cm⁻¹ the fit can be off by tens of cm⁻¹, and can hide a weak instability. A mode can be low because its atoms are heavy, so these shares needn't show which atom is held most loosely.", "At 600 K its phonons are strongly damped. Heat then also shifts their frequencies, which is left out, and can change the value by a third or more.", "A separate calculation of its harmonic spectrum, by frozen waves, found no imaginary mode at its own wavevectors."]}, "run_times": {"this_property": ["Drawing of randomly displaced supercells: 1 s on 4 vCPUs (AMD EPYC).", "r²SCAN single point, 80 runs: from 6 s (32 atoms, 12 k-points) to 28 s (40 atoms, 12 k-points) on 16 vCPUs, summing to 16 min.", "r²SCAN single point, 64 runs: from 14 s (24 atoms, 9 k-points) to 41 s (40 atoms, 6 k-points) on 4 vCPUs (Intel Xeon), summing to 28 min.", "r²SCAN DFPT permittivity and Born charges with their ground state (8 atoms, 75 k-points, further k-points of its own for the field's response): 57 s on 4 vCPUs (Intel Xeon).", "phono3py and FourPhonon, phonon Boltzmann transport with three-phonon scattering and randomly sampled four-phonon processes, after a fit of force constants to given forces (8 atoms, 1,210 three-phonon q-points): 2.8 min on 16 vCPUs (AMD EPYC).", "Together these used 6.8 vCPU-hours."]}}